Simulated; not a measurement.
{"material": "amorphous SiO₂/largely crystalline HfO₂ with an oxide layer of 75% Ti and 25% Tb", "family": "dipole layers between amorphous silica and largely crystalline hafnia", "design": {"dopant": "Tb", "codopant": "Ti", "share": 75}, "added_cations_1e14_per_cm2": {"Tb": 1.81, "Ti": 5.44}, "method": "Learned potentials made this structure. NEP89 quenched the two films, and PET-MAD relaxed them, and then, with every mass set to 25 u, melted the middle of the stack at 5000 K, held it at 3200 K for 4.5 ps, cooled it to 1400 K in 9 ps and then to 100 K, and relaxed it. r²SCAN in our DFT code at 500 eV (PAW, Γ point, dipole correction) then relaxed it for up to 12 steps, towards 0.12 eV/Å. Atoms tagged 0 stayed where the potentials put them, and those tagged 2 moved as one body. The undoped stacks' and crystalline oxides' values were calculated beforehand in our DFT code, with the same PAW files. A threshold shift is the vacuum step of a blank, which is the same stack with a layer of HfO₂, less this stack's. The learned potential is poor for open 4f shells, so it melted Y in place of Tb, and only the DFT relaxation tells the two apart. There Tb is trivalent, with its 4f electrons held in the core, so their levels are left out of the gap.", "check_against_measurements": "This method missed its check: for six elements, differences between mean shifts were 0.32 V off, where 0.25 was allowed and predicting no change gives 0.44. That supports a large change's direction, and not its size. The other quantities are unchecked. No measured shift was compared for Tb. Measured with Ti alone, in other stacks: about +0.25 V for 1 nm of its oxide (Maeng et al., Applied Physics Letters 96, 082905, 2010).", "limits": "There is no silicon channel, gate metal or fixed charge, and the layer was put at the interface by hand. The potentials have no explicit long-range electrostatics. PET-MAD's energies favour large dipoles more than r²SCAN's do, so it probably exaggerates differences between layers. The slab's free faces can set its gap. The melt's height is fixed by an assumed volume for each oxide, which the added thickness mostly repeats.", "note": "This is one small glass. Its step scatters from glass to glass by 0.6 to 1.2 V, depending on the layer, so only the mean of many is a prediction. A state's shares are as our DFT code divides it among the atoms, and another division would give other shares.", "caution": "Some of these results are doubtful; see the notes after them.", "zero_of_the_shifts": "The blank only adds HfO₂ to HfO₂, which should shift nothing, yet its vacuum step lies 0.26 ± 0.05 V from that of the stack with no layer, for an unknown cause. So the zero of these shifts is unsure by about that much, and those from the blank were mostly more negative than the measured ones. This layer's mean shift is negative from the blank and positive from the stack with no layer, so the calculation doesn't show which way it moves a threshold.", "threshold_shift_of_all_cells_V": {"mean": -0.127, "standard_error": 0.06, "cells": 128, "mean_from_the_stack_with_no_layer": 0.138}, "r2SCAN": {"vacuum_step_hafnia_less_silica_eV": -1.398, "slab_gap_eV": 3.201, "highest_filled_state_shares": {"Si": 0.0, "O": 0.93, "Hf": 0.03, "Tb": 0.0, "Ti": 0.03}, "lowest_empty_state_shares": {"Si": 0.0, "O": 0.2, "Hf": 0.01, "Tb": 0.0, "Ti": 0.79}, "threshold_shift_V": -0.534, "largest_force_left_eV_per_angstrom": 0.231, "dopants": {"Tb": {"effective_coordination_number": 6.1, "oxygen_bond_angstrom": 2.347, "share_of_its_oxygens_on_Si": 0.18, "share_of_its_oxygens_on_Hf": 0.55}, "Ti": {"effective_coordination_number": 4.28, "oxygen_bond_angstrom": 1.871, "share_of_its_oxygens_on_Si": 0.42, "share_of_its_oxygens_on_Hf": 0.32}}, "Si_O_Si_bridges": 43, "oxygens_on_one_Si": 10, "O_O_bonds": 0}, "structure_from_the_learned_potentials": {"cell_angstrom": [10.5, 10.5, 29.0], "elements": "Si O O O O Si Si O O O Si O Si O O Si Si O Si Si O O O O O O O Si O O Si O O O O O O O Si O Si Si O O Si O Si O O O O Si O O O O Si O O O Si O O Si O O Si O O Si Si Si O Hf Hf O O O O O O O O Hf O Hf O O O O O Hf O Hf O Hf O O O O O Hf Hf O O Hf Hf O O O O O Hf Hf O O O O Hf Hf O O O O Hf Hf O O O O Hf Hf O O Hf Hf O Hf Hf O O O Hf O O O Tb O O Tb O Ti Ti Ti Ti O O Ti O O O O O O O O Ti", "tags": "00000101101101110010101010110010110000110110010101101101111000011010010022122212111111222121212112212111221211122211112212211211122222211221221111111111111111111111111", "positions_angstrom": [[2.89, 8.423, 5.864], [7.888, 6.806, 6.212], [8.286, 2.009, 7.19], [9.665, 8.575, 5.716], [4.387, 8.602, 5.289], [0.924, 5.169, 11.83], [6.776, 9.222, 8.745], [4.135, 3.421, 9.838], [4.611, 6.032, 14.046], [8.072, 8.752, 7.882], [1.368, 7.231, 14.369], [2.204, 4.488, 11.101], [1.938, 3.24, 6.931], [7.701, 0.083, 9.279], [8.617, 6.938, 16.042], [9.132, 5.893, 10.018], [1.843, 8.073, 8.405], [3.144, 2.26, 6.451], [7.719, 6.334, 11.888], [1.388, 6.0, 6.406], [0.165, 5.904, 10.575], [4.971, 0.527, 5.699], [2.805, 1.854, 14.07], [1.742, 9.541, 5.507], [3.679, 7.252, 11.792], [8.966, 5.626, 8.4], [8.336, 4.957, 11.158], [8.8, 7.731, 14.666], [0.643, 9.047, 7.864], [0.4, 2.81, 6.627], [9.185, 0.616, 9.736], [2.182, 4.626, 6.168], [4.244, 9.766, 11.182], [8.302, 6.893, 13.324], [7.006, 9.18, 5.454], [5.868, 2.868, 6.143], [1.496, 6.551, 7.937], [10.315, 5.756, 6.108], [3.042, 8.659, 11.283], [6.218, 8.661, 10.132], [8.16, 8.385, 6.287], [7.292, 1.618, 11.645], [0.06, 1.061, 12.957], [10.125, 0.452, 6.236], [8.85, 5.644, 6.777], [10.209, 10.162, 10.557], [0.329, 9.528, 6.326], [2.256, 8.263, 9.919], [4.987, 1.571, 8.202], [1.966, 1.869, 10.673], [2.688, 8.13, 14.07], [9.874, 1.693, 7.208], [8.73, 1.745, 10.843], [6.752, 0.106, 11.983], [2.157, 7.042, 5.428], [5.744, 8.37, 12.825], [5.781, 9.39, 11.553], [8.463, 1.024, 16.526], [8.361, 7.232, 10.624], [5.635, 9.435, 7.619], [4.702, 1.822, 6.61], [6.578, 3.609, 8.504], [3.113, 8.473, 7.481], [4.971, 6.887, 12.745], [2.502, 4.558, 15.254], [1.97, 3.516, 8.516], [2.533, 3.283, 10.041], [10.328, 1.296, 8.693], [8.047, 4.34, 6.313], [5.471, 2.701, 9.321], [7.188, 3.207, 7.035], [5.518, 9.542, 6.005], [3.401, 2.028, 21.884], [10.4, 0.557, 23.277], [1.583, 7.196, 18.167], [6.896, 2.027, 21.888], [5.146, 4.515, 23.654], [5.152, 6.956, 23.704], [5.136, 8.889, 19.896], [5.152, 9.764, 23.65], [10.394, 6.106, 17.979], [8.286, 9.26, 14.963], [8.66, 8.606, 19.909], [3.239, 9.913, 19.544], [3.264, 3.468, 18.163], [10.359, 4.742, 19.572], [10.398, 4.555, 21.696], [10.395, 7.278, 21.891], [10.406, 9.806, 21.692], [7.088, 3.41, 18.034], [1.653, 9.761, 23.648], [5.143, 7.351, 18.285], [3.398, 4.556, 21.698], [3.402, 4.815, 19.613], [10.398, 2.03, 21.89], [6.918, 4.778, 19.568], [1.579, 8.562, 19.897], [3.399, 7.276, 21.894], [8.646, 4.515, 23.652], [8.641, 3.392, 20.071], [6.903, 7.274, 21.885], [1.721, 2.096, 18.512], [8.644, 7.215, 18.053], [1.641, 5.898, 19.758], [1.653, 1.703, 23.7], [3.401, 0.557, 23.275], [5.136, 2.607, 17.874], [8.645, 6.959, 23.711], [6.91, 8.809, 17.832], [6.824, 6.247, 18.074], [8.702, 0.648, 19.655], [3.405, 9.801, 21.693], [6.899, 5.808, 23.281], [8.647, 3.145, 22.179], [5.184, 3.414, 19.95], [3.637, 1.007, 18.451], [3.396, 6.11, 17.941], [5.017, 1.634, 16.1], [6.898, 0.559, 23.279], [8.648, 8.395, 22.176], [6.389, 0.903, 18.37], [1.646, 4.511, 23.652], [8.653, 9.768, 23.644], [8.651, 5.897, 19.713], [8.702, 2.112, 18.235], [1.648, 8.392, 22.176], [2.03, 2.062, 16.41], [1.597, 0.599, 19.935], [6.132, 6.07, 11.93], [5.146, 1.708, 23.707], [5.148, 3.147, 22.179], [5.152, 8.393, 22.177], [1.642, 6.953, 23.706], [6.899, 9.804, 21.696], [10.394, 5.807, 23.282], [7.027, 9.933, 19.548], [1.629, 3.392, 20.1], [1.65, 3.145, 22.177], [3.396, 5.806, 23.284], [4.735, 7.352, 16.253], [8.647, 1.708, 23.706], [6.9, 4.552, 21.697], [10.405, 9.939, 19.505], [10.332, 8.701, 17.788], [1.916, 9.534, 12.066], [3.265, 8.672, 17.912], [6.641, 10.388, 16.143], [0.128, 0.778, 17.941], [10.446, 8.059, 14.458], [10.258, 10.213, 16.017], [6.142, 2.222, 10.704], [3.387, 0.928, 15.51], [9.605, 2.602, 13.201], [1.666, 3.052, 14.937], [1.026, 0.487, 11.527], [10.28, 2.875, 14.849], [1.196, 6.139, 13.141], [3.333, 8.595, 15.743], [5.069, 4.348, 16.531], [5.104, 5.998, 19.845], [2.074, 10.042, 15.907], [0.064, 3.923, 12.422], [7.741, 2.328, 13.038], [10.403, 3.28, 18.151], [1.8, 7.041, 15.989], [4.541, 9.865, 15.242], [4.059, 5.521, 15.801]]}, "structure_after_r2SCAN": {"cell_angstrom": [10.5, 10.5, 29.0], "elements": "Si O O O O Si Si O O O Si O Si O O Si Si O Si Si O O O O O O O Si O O Si O O O O O O O Si O Si Si O O Si O Si O O O O Si O O O O Si O O O Si O O Si O O Si O O Si Si Si O Hf Hf O O O O O O O O Hf O Hf O O O O O Hf O Hf O Hf O O O O O Hf Hf O O Hf Hf O O O O O Hf Hf O O O O Hf Hf O O O O Hf Hf O O O O Hf Hf O O Hf Hf O Hf Hf O O O Hf O O O Tb O O Tb O Ti Ti Ti Ti O O Ti O O O O O O O O Ti", "tags": "00000101101101110010101010110010110000110110010101101101111000011010010022122212111111222121212112212111221211122211112212211211122222211221221111111111111111111111111", "positions_angstrom": [[2.89, 8.423, 5.864], [7.888, 6.806, 6.212], [8.286, 2.009, 7.19], [9.665, 8.575, 5.716], [4.387, 8.602, 5.289], [0.833, 4.803, 11.696], [6.776, 9.222, 8.745], [4.176, 3.502, 9.764], [4.399, 5.715, 13.604], [8.072, 8.752, 7.882], [0.961, 6.987, 14.034], [2.259, 4.397, 11.092], [1.938, 3.24, 6.931], [7.773, 0.019, 9.373], [8.273, 6.656, 15.636], [9.085, 5.703, 9.982], [1.843, 8.073, 8.405], [3.144, 2.26, 6.451], [7.471, 6.081, 11.636], [1.388, 6.0, 6.406], [0.102, 5.519, 10.444], [4.971, 0.527, 5.699], [2.286, 1.659, 13.347], [1.742, 9.541, 5.507], [3.542, 7.205, 11.522], [8.966, 5.626, 8.4], [8.211, 4.718, 11.021], [8.451, 7.486, 14.309], [0.643, 9.047, 7.864], [0.4, 2.81, 6.627], [9.246, 0.642, 9.824], [2.182, 4.626, 6.168], [4.206, 9.715, 11.139], [7.921, 6.549, 13.098], [7.006, 9.18, 5.454], [5.868, 2.868, 6.143], [1.496, 6.551, 7.937], [10.315, 5.756, 6.108], [2.935, 8.694, 11.249], [6.193, 8.574, 10.073], [8.16, 8.385, 6.287], [7.12, 1.46, 11.611], [-0.274, 0.94, 13.285], [10.125, 0.452, 6.236], [8.85, 5.644, 6.777], [10.341, 10.416, 10.762], [0.329, 9.528, 6.326], [2.078, 8.378, 9.926], [4.987, 1.571, 8.202], [2.089, 1.803, 10.594], [2.304, 7.792, 13.636], [9.874, 1.693, 7.208], [8.617, 1.728, 10.931], [6.666, -0.065, 11.99], [2.157, 7.042, 5.428], [5.637, 8.102, 12.663], [5.707, 9.232, 11.494], [8.044, 0.866, 15.85], [8.298, 7.027, 10.546], [5.635, 9.435, 7.619], [4.702, 1.822, 6.61], [6.578, 3.609, 8.504], [3.113, 8.473, 7.481], [4.8, 6.67, 12.403], [2.227, 4.316, 14.739], [1.97, 3.516, 8.516], [2.598, 3.241, 9.996], [10.328, 1.296, 8.693], [8.047, 4.34, 6.313], [5.466, 2.698, 9.289], [7.188, 3.207, 7.035], [5.518, 9.542, 6.005], [2.99, 1.726, 21.27], [9.99, 0.256, 22.663], [1.186, 6.952, 17.671], [6.486, 1.726, 21.275], [4.735, 4.213, 23.04], [4.741, 6.655, 23.091], [4.734, 8.612, 19.307], [4.742, 9.463, 23.036], [10.013, 5.852, 17.48], [7.914, 9.002, 14.521], [8.247, 8.349, 19.344], [2.834, 9.666, 18.961], [2.848, 3.21, 17.513], [9.98, 4.458, 18.989], [9.987, 4.254, 21.083], [9.984, 6.977, 21.278], [9.995, 9.505, 21.079], [6.689, 3.1, 17.449], [1.242, 9.46, 23.034], [4.779, 7.078, 17.759], [2.987, 4.255, 21.085], [3.01, 4.52, 19.006], [9.988, 1.729, 21.277], [6.528, 4.479, 18.968], [1.192, 8.306, 19.34], [2.988, 6.975, 21.28], [8.236, 4.214, 23.039], [8.257, 3.096, 19.452], [6.492, 6.973, 21.272], [1.325, 1.832, 17.867], [8.273, 6.971, 17.601], [1.274, 5.614, 19.213], [1.242, 1.402, 23.087], [2.991, 0.256, 22.662], [4.724, 2.315, 17.278], [8.234, 6.658, 23.098], [6.546, 8.54, 17.271], [6.447, 5.987, 17.546], [8.281, 0.378, 18.981], [2.994, 9.5, 21.08], [6.488, 5.507, 22.667], [8.236, 2.844, 21.565], [4.767, 3.109, 19.331], [3.237, 0.764, 17.882], [3.039, 5.862, 17.384], [4.502, 1.424, 15.464], [6.487, 0.258, 22.666], [8.238, 8.093, 21.563], [5.923, 0.582, 17.71], [1.236, 4.21, 23.039], [8.242, 9.466, 23.031], [8.255, 5.602, 19.19], [8.349, 1.877, 17.594], [1.237, 8.091, 21.563], [1.579, 1.813, 15.727], [1.179, 0.334, 19.292], [5.889, 5.879, 11.469], [4.736, 1.407, 23.093], [4.737, 2.846, 21.565], [4.741, 8.092, 21.564], [1.232, 6.652, 23.093], [6.488, 9.503, 21.082], [9.983, 5.506, 22.668], [6.616, 9.681, 18.946], [1.239, 3.095, 19.481], [1.239, 2.844, 21.563], [2.985, 5.505, 22.67], [4.388, 7.15, 15.729], [8.236, 1.406, 23.092], [6.489, 4.251, 21.084], [9.995, 9.695, 18.883], [9.961, 8.437, 17.259], [1.94, 9.671, 12.103], [2.863, 8.439, 17.342], [6.234, 10.126, 15.576], [-0.292, 0.544, 17.302], [10.075, 7.867, 14.04], [9.869, 10.1, 15.29], [6.012, 2.04, 10.638], [2.938, 0.7, 14.802], [9.244, 2.493, 13.099], [1.214, 2.96, 14.355], [1.142, 0.736, 11.812], [9.843, 3.204, 14.601], [0.755, 5.785, 12.975], [2.974, 8.386, 15.267], [4.769, 4.126, 16.052], [4.712, 5.699, 19.286], [1.709, 9.833, 15.322], [0.213, 3.378, 12.218], [7.404, 2.215, 13.015], [10.031, 3.04, 17.536], [1.396, 6.808, 15.594], [4.125, 9.644, 14.623], [3.757, 5.285, 15.332]]}, "notes_on_the_results": {"known_limit": "Where our DFT code holds a lanthanide's 4f shell in the core, it uses pslibrary's PAW files with an added f projector. That projector was set by agreement with VASP, so a repeat in VASP isn't wholly independent. "}, "run_times": ["melt and quench of 2 cells with the learned potential PET-MAD, 64 runs (167 atoms): 2,082 to 5,155 s each on 4 vCPUs (AMD EPYC, Intel Xeon).", "r²SCAN relaxation in our DFT code, 128 runs (167 atoms): 120 to 1,335 s each on 16 vCPUs (AMD EPYC, Intel Xeon).", "HSE06 single point in our DFT code, 4 runs (167 atoms): 457 to 1,070 s each on 16 vCPUs (AMD EPYC, Intel Xeon)."]}